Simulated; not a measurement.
{"formula": "BaTiSe3", "space_group": "Cc", "property": "effective masses", "method": {"name": "r²SCAN+rVV10 without spin–orbit coupling or phonons, as the bare bands' conductivity masses, averaged over each edge's carriers at 300 K", "program": "The DFT code and BoltzTraP2 26.3.1"}, "notes": ["A carrier's mass is the harmonic mean over directions.", "The distance to the next band is the least at one k-point, among the states within 0.1 eV of the edge."], "caution": "Some of these results are doubtful; see the notes after them.", "values": {"electron_mass_mₑ": 0.72, "electron_masses_by_direction_mₑ": {"at 15° from the normal to the ab plane": 0.38, "at 15° from a": 1.1, "along b": 1.6}, "electron_density_of_states_mass_mₑ": 0.83, "effective_density_of_conduction_states_at_300_K_per_cm3": 1.9e+19, "conduction_bottom_at": "Γ", "distance_to_the_next_conduction_band_eV": 0.84, "hole_mass_mₑ": 0.68, "hole_masses_by_direction_mₑ": {"at 13° from [10−1]": 0.5, "along b": 0.52, "at 21° from [101]": 2.0}, "hole_density_of_states_mass_mₑ": 0.83, "effective_density_of_valence_states_at_300_K_per_cm3": 1.9e+19, "valence_top_at": "Γ", "distance_to_the_next_valence_band_eV": 0.2}, "structure": {"cell": {"a": 7.051, "b": 12.203, "c": 6.127, "beta": 97.67}, "sites": [["Ba", "4a", 0, 0.1719, 0], ["Ti", "4a", 0.0049, 0.4783, 0.7195], ["Se", "4a", 0.0009, 0.3235, 0.4831], ["Se", "4a", 0.2538, 0.0779, 0.4602], ["Se", "4a", 0.2575, 0.4218, 0.0374]], "relaxed_in": "r²SCAN+rVV10", "starting_structure": "a calculated one from the Open Quantum Materials Database"}, "ground_state": {"method": "r²SCAN+rVV10", "program": "dft", "energy_above_hull_meV_per_atom": 0, "magnetic_order": "none"}, "notes_on_the_results": {"notes": ["The gap of these bands, 0.22 eV, is well under HSE06's with spin–orbit coupling, 0.61, so their edges may be other states than the real ones, or have other shapes.", "The remaining notes are on the crystal's structure and ground state.", "In r²SCAN+rVV10, a gap as narrow as this crystal's is often half the real one, or less."], "on_the_method": {"known_error": "These bands' gap is far from HSE06's, which our tests don't cover, and a light band's mass can then be off by a factor of two or more."}}, "run_times": {"this_property": ["r²SCAN+rVV10 single point with band energies, 5 runs (10 atoms, 96 k-points): from 26 s (bands at 76 k-points) to 49 s (bands at 262 k-points) on 16 vCPUs (Intel Xeon), summing to 3.1 min.", "BoltzTraP2, band interpolation and Boltzmann transport (10 atoms, 4 bands, 593 irreducible k-points): 7 s on 4 vCPUs (AMD EPYC).", "Together these used 51 vCPU-minutes."]}}